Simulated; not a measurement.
{"material": "amorphous Zn₄₈In₃₅Ga₁₇ oxide", "family": "amorphous oxide semiconductors", "design": {"base": "Zn", "second": "In", "second_percent": 35, "third": "Ga", "third_percent": 17, "fourth": null, "fourth_percent": 0}, "nominal_atomic_percent": {"Ga": 7.52, "In": 15.49, "O": 55.75, "Zn": 21.24}, "method": "One cell of this glass, which learned potentials quenched from the melt and DFT then relaxed. One cell's values scatter about the glass's. Springs kept the hot anions from pairing. So fast a quench leaves more disorder than a real glass has, and the composition may really crystallise or unmix. VASP then calculated the cells in r²SCAN+rVV10 at one k-point, without spin. A cell counts as relaxed if no force is over 0.15 eV/Å. A learned potential proposes how the ions follow a strain or a field, and directions in which it slides are pinned. That can leave one cell's modulus a fifth too high. The moduli are Voigt's averages, an upper bound. Neighbours are counted within 1.32 times the cation's usual distance to its three nearest anions, and their means are over the cations. The mean bond length averages each kind of bond's median. The formation energy is from the elements' crystals and molecules, whose runs had their own cutoff and k-meshes, with no correction. The electrons' responses are plain r²SCAN's. ε∞ is from our DFT code, by perturbation theory on a 3×3×3 mesh, with the cells as VASP had relaxed them. The ions' part of κ is VASP's, with Born charges from a finite field at one k-point. The spectrum is VASP's, of independent electrons on a 3×3×3 mesh, with the empty bands raised by HSE06's shift. Tauc's line is fitted where α is 30,000 to 200,000 per cm, and no gap is given where it ends well below the cells' lowest transitions. The index is at 633 nm, from our DFT code's ε∞, with that spectrum's dispersion.", "check_against_measurements": {"summary": "Against measurements on dense films and bulk glasses of oxides and oxynitrides, this method's mean error, and its root-mean-square error in a change, were: density 1% low and 5% (45 cases); Young's modulus 18% low and 21% (29 cases); index 1% high and 3% (34 cases); dielectric constant κ 3% low and 37% (76 cases); Tauc gap 13% low and 23% (31 cases, and 1 with no value). Over amorphous materials of all sorts, they were 1% high and 2% for 50 bond lengths, and 1% high and 13% for 53 coordination numbers. No formation energy or thermal conductivity was compared. Those cases had ε∞ from VASP's finite field at one k-point, so the index and κ with our DFT code's ε∞ haven't been compared with measurements.", "properties": {"density": {"bar": "met", "least_change_taken_as_resolved": "12%"}, "Young's modulus": {"bar": "missed, with an error in a change of 21% (23% among films), against a bar of 11% and 64% for predicting no change", "least_change_taken_as_resolved": "26%"}, "refractive index": {"bar": "missed, with an error in a change of 4.1% among films, against a bar of 3.5% and 19% for predicting no change", "least_change_taken_as_resolved": "7%"}, "dielectric constant κ": {"bar": "missed, with an error in a change of 37% (45% among films), against a bar of 15% and 90% for predicting no change", "least_change_taken_as_resolved": "57%"}, "mean bond length": {"bar": "missed, with an error in a change of 2.7% among films, against a bar of 2% and 22% for predicting no change", "least_change_taken_as_resolved": "4%"}, "mean coordination number": {"bar": "missed, with an error in a change of 13% (15% among films), against a bar of 10% and 69% for predicting no change", "least_change_taken_as_resolved": "17%"}}}, "atoms_in_the_cell": {"Ga": 7, "In": 15, "O": 54, "Zn": 21}, "density_g_per_cm3": 6.164, "youngs_modulus_gpa": 116.883, "mean_coordination": 4.814, "mean_bond_length_angstrom": 2.049, "formation_energy_ev_per_atom": -1.704, "static_dielectric_constant": 13.203, "refractive_index": 2.158, "bulk_modulus_gpa": 117.502, "shear_modulus_gpa": 43.802, "electronic_dielectric_constant": 4.37, "hse06_gap_between_levels_at_gamma_ev": 2.175, "failures": [], "structure_from_the_learned_potential": {"cubic_cell_side_angstrom": 10.655, "positions_angstrom": {"Ga": [[3.263, 0.913, 9.661], [1.584, 6.447, 7.798], [5.705, 7.959, 1.705], [10.058, 5.44, 9.858], [8.021, 2.283, 1.844], [4.819, 2.536, 4.363], [7.7, 4.261, 4.676]], "In": [[4.102, 3.518, 7.096], [2.637, 1.988, 2.274], [1.955, 3.644, 9.582], [7.447, 5.546, 0.834], [10.498, 10.294, 6.455], [10.451, 7.29, 2.302], [1.318, 4.412, 4.629], [4.556, 5.318, 3.098], [9.836, 6.908, 5.3], [2.623, 7.359, 4.452], [2.885, 9.113, 1.415], [8.08, 10.031, 3.973], [8.471, 9.418, 0.408], [6.262, 0.607, 9.581], [9.177, 1.777, 9.509]], "O": [[10.24, 3.688, 8.956], [7.164, 0.992, 2.871], [3.819, 4.577, 10.427], [6.931, 3.539, 0.956], [5.31, 7.513, 8.412], [5.453, 4.878, 7.717], [3.024, 9.099, 3.49], [7.753, 0.762, 0.321], [5.917, 4.025, 4.294], [4.75, 6.724, 4.783], [5.378, 2.069, 6.164], [0.382, 2.848, 5.784], [10.411, 5.591, 3.562], [9.042, 8.873, 2.348], [5.018, 9.565, 1.022], [0.397, 5.606, 6.362], [0.07, 6.821, 8.866], [3.992, 7.112, 1.554], [1.031, 4.91, 0.294], [4.729, 1.488, 0.165], [9.71, 2.394, 0.929], [2.662, 7.303, 6.525], [0.951, 2.978, 3.031], [2.635, 9.861, 10.09], [0.6, 8.128, 4.197], [7.939, 6.069, 5.05], [8.195, 3.647, 6.398], [1.773, 0.096, 5.619], [2.798, 2.07, 8.175], [1.203, 7.884, 0.91], [4.191, 3.33, 2.468], [3.141, 3.169, 5.221], [9.233, 0.836, 7.586], [10.211, 10.262, 10.247], [7.113, 7.694, 0.441], [9.465, 5.771, 0.999], [4.416, 9.288, 6.062], [6.284, 8.854, 3.447], [7.479, 9.387, 9.044], [8.684, 3.291, 3.402], [9.014, 8.752, 5.904], [1.582, 0.171, 2.143], [4.62, 10.615, 8.522], [2.499, 4.771, 7.892], [7.103, 0.037, 5.885], [6.34, 6.239, 2.46], [1.028, 9.23, 7.778], [7.219, 2.286, 8.651], [4.335, 0.956, 3.476], [9.944, 0.297, 4.412], [2.773, 7.121, 9.285], [7.998, 5.624, 9.334], [2.012, 1.914, 0.137], [2.525, 5.591, 3.446]], "Zn": [[2.619, 9.347, 6.772], [1.11, 10.052, 3.854], [7.201, 4.245, 8.145], [0.39, 0.839, 0.798], [5.237, 0.229, 6.646], [4.674, 9.772, 4.192], [7.08, 7.414, 9.111], [4.745, 7.28, 6.602], [1.984, 1.857, 6.287], [2.5, 6.262, 0.463], [4.284, 5.808, 8.992], [7.605, 1.789, 6.675], [10.533, 4.186, 1.871], [0.823, 8.724, 9.651], [6.598, 7.129, 4.308], [5.022, 3.378, 0.618], [10.071, 3.96, 7.031], [3.996, 8.728, 9.189], [10.117, 2.172, 4.146], [7.96, 9.636, 7.266], [5.556, 0.54, 1.9]]}}, "structure_relaxed_by_dft": {"cubic_cell_side_angstrom": 10.621, "positions_angstrom": {"Ga": [[3.235, 0.902, 9.623], [1.575, 6.434, 7.784], [5.7, 7.937, 1.692], [10.024, 5.417, 9.839], [7.989, 2.264, 1.836], [4.818, 2.53, 4.338], [7.689, 4.266, 4.656]], "In": [[4.084, 3.521, 7.072], [2.631, 1.992, 2.261], [1.923, 3.623, 9.548], [7.417, 5.526, 0.828], [10.47, 10.262, 6.416], [10.416, 7.263, 2.308], [1.315, 4.399, 4.618], [4.538, 5.303, 3.078], [9.807, 6.895, 5.305], [2.614, 7.33, 4.435], [2.874, 9.085, 1.404], [8.053, 9.995, 3.972], [8.453, 9.387, 0.411], [6.233, 0.588, 9.56], [9.157, 1.739, 9.468]], "O": [[10.22, 3.656, 8.942], [7.127, 1.008, 2.912], [3.806, 4.554, 10.378], [6.91, 3.528, 0.942], [5.312, 7.488, 8.39], [5.44, 4.88, 7.673], [3.033, 9.055, 3.464], [7.701, 0.748, 0.362], [5.907, 4.023, 4.279], [4.73, 6.685, 4.762], [5.361, 2.072, 6.154], [0.381, 2.83, 5.768], [10.358, 5.572, 3.579], [9.003, 8.844, 2.35], [5.008, 9.539, 0.982], [0.396, 5.583, 6.353], [0.052, 6.819, 8.848], [3.986, 7.081, 1.534], [1.028, 4.896, 0.303], [4.707, 1.477, 0.158], [9.678, 2.384, 0.918], [2.66, 7.272, 6.507], [0.954, 2.964, 3.026], [2.604, 9.822, 10.059], [0.598, 8.106, 4.197], [7.912, 6.069, 5.065], [8.172, 3.63, 6.376], [1.788, 0.088, 5.59], [2.789, 2.059, 8.138], [1.182, 7.872, 0.912], [4.182, 3.328, 2.446], [3.135, 3.181, 5.194], [9.206, 0.83, 7.544], [10.161, 10.274, 10.198], [7.11, 7.663, 0.432], [9.429, 5.758, 1.014], [4.417, 9.239, 6.044], [6.267, 8.833, 3.419], [7.462, 9.368, 9.029], [8.671, 3.299, 3.373], [8.968, 8.731, 5.88], [1.595, 0.169, 2.131], [4.6, 10.565, 8.49], [2.479, 4.75, 7.868], [7.067, 0.04, 5.844], [6.329, 6.214, 2.458], [1.017, 9.204, 7.746], [7.198, 2.257, 8.628], [4.311, 0.95, 3.46], [9.915, 0.289, 4.385], [2.765, 7.102, 9.263], [7.982, 5.589, 9.299], [1.998, 1.913, 0.141], [2.5, 5.574, 3.405]], "Zn": [[2.622, 9.316, 6.753], [1.125, 10.02, 3.832], [7.176, 4.216, 8.112], [0.38, 0.846, 0.828], [5.203, 0.233, 6.62], [4.666, 9.749, 4.186], [7.086, 7.382, 9.068], [4.736, 7.231, 6.588], [1.987, 1.846, 6.255], [2.487, 6.235, 0.477], [4.285, 5.8, 8.976], [7.565, 1.785, 6.631], [10.474, 4.166, 1.883], [0.817, 8.712, 9.622], [6.58, 7.119, 4.299], [5.012, 3.361, 0.598], [10.042, 3.936, 7.021], [3.994, 8.702, 9.168], [10.084, 2.159, 4.13], [7.921, 9.624, 7.246], [5.546, 0.542, 1.892]]}}, "run_times": ["r²SCAN response to a field in our DFT code, 4 runs (97 to 104 atoms): 24 to 33 s each on one H100."]}